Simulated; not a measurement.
{"formula": "Sc4Bi3Te", "space_group": "Cmmm", "property": "plasma frequency and Fermi velocity", "method": {"name": "r²SCAN+rVV10", "program": "The DFT code and BoltzTraP2 26.3.1", "known_error": "In our tests on 28 metals, its plasma frequencies missed the measured ones by 13% in the median and were mostly too high, most of all in the magnets Fe and FeSn, at 1.7 and 2.6 times the measured."}, "notes": ["BoltzTraP2 interpolated the bands from 432 irreducible k-points. The sums over the Fermi surface are at 300 K, without spin–orbit coupling. The plasma frequency is Drude's, unscreened. All electrons are taken to have one mean free path λ, which isn't calculated. Correlations that make electrons heavier are left out."], "structure": {"cell": {"a": 8.417, "b": 11.905, "c": 4.209}, "sites": [["Sc", "4g", 0.2523, 0, 0], ["Sc", "4j", 0, 0.2509, 0.5], ["Bi", "2c", 0.5, 0, 0.5], ["Bi", "4e", 0.25, 0.25, 0], ["Te", "2d", 0, 0, 0.5]], "relaxed_in": "r²SCAN+rVV10", "starting_structure": "a calculated one from the Alexandria database"}, "values": {"plasma_frequency_eV": 3.34, "rms_fermi_velocity_1e5_m_per_s": 5.96, "resistivity_times_mean_free_path_1e-16_ohm_m2": 26.5, "lowest_plasma_frequency_eV": 3.31, "highest_plasma_frequency_eV": 3.37, "resistivity_times_mean_free_path_along_best_axis_1e-16_ohm_m2": 26.1, "resistivity_times_mean_free_path_along_worst_axis_1e-16_ohm_m2": 27.2}, "ground_state": {"method": "r²SCAN+rVV10", "program": "dft", "energy_above_hull_meV_per_atom": 13, "magnetic_order": "none"}, "notes_on_the_results": {"notes": ["The plasma frequency is 3.37 eV along c, 3.34 along a and 3.31 along b, with a root mean square of 3.34.", "The resistivity times λ is 26.1 × 10⁻¹⁶ Ω m² along c, 26.2 along a and 27.2 along b, with a harmonic mean of 26.5."]}, "run_times": {"this_property": ["r²SCAN+rVV10 single point with band energies, 5 runs (8 atoms, 240 k-points): from 10 s (bands at 72 k-points) to 18 s (bands at 432 k-points) on 16 vCPUs (AMD EPYC), summing to 71 s.", "BoltzTraP2, band interpolation and Boltzmann transport, 3 runs (8 atoms, 6 bands): from 3 s (72 irreducible k-points) to 4 s (432 irreducible k-points) on 4 vCPUs (AMD EPYC), summing to 10 s.", "Together these used 20 vCPU-minutes."]}}